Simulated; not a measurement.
{"pair": "Sr–Hf", "atomic_numbers": [38, 72], "series": ["Short-range repulsion between Sr and another atom", "Short-range repulsion between Hf and another atom"], "about": "The energy of two neutral atoms as they're pushed together, over that of the separate atoms in the same method. It sets how an ion scatters and slows in plasma etching, sputtering and implantation. Each value is that of the lowest electronic state found with the nuclei at rest. A real collision can be too fast to stay in that state, and can eject electrons, and in a solid the neighbours change the last few eV.", "method": "All-electron calculations in PySCF, spin-unrestricted, with scalar relativity (spin-free X2C), Gaussian nuclei, density fitting and no spin–orbit coupling. The basis is Dyall's uncontracted all-electron triple-zeta one, to which we added even-tempered diffuse functions, and d and f functions in its gaps. It has no counterpoise correction. Of the functionals, r²SCAN is the main one, and only ωB97M-V has a term for dispersion.", "search": "At each distance r²SCAN searched the spins and the numbers of filled σ, π, δ and φ orbitals, in the like double-zeta basis, with real orbitals and the symmetry C2v. It moved one electron at a time, tried the neighbouring distances' configurations and orbitals, and tried opposite spins on the two atoms. The other methods ranked up to twelve of its configurations within 2 eV of its lowest, in that basis. Its own lowest few and each of theirs were then run in the triple-zeta basis, where each method gives its lowest. They all start from r²SCAN's orbitals, so they can miss a state that it puts higher or lacks, as where Hartree–Fock would part the two spins further, or slide into another of the same symmetry. No solution's stability was tested, so one may be a saddle point, and too high. For each free atom, up to eight within 2 eV were run in every method. A d-block atom was also run from every high-spin filling of its s and d orbitals, and of their hybrids. Under about 100 eV, Hartree–Fock then made a like search of its own for the pair, and gives the lower of its two results. MP2 and CCSD(T) weren't run on that search's states.", "correlated_methods": "CCSD(T) is unrestricted MP2 in the triple-zeta basis, plus the difference between CCSD(T) and MP2 in the double-zeta one, without its highest empty orbitals. For the pair it's the lowest over the configurations that are lowest in r²SCAN, ωB97M-V or MP2. A run with an amplitude over 0.6 has broken down, and isn't counted, for the pair or for an atom. CCSD(T) also needs the same Hartree–Fock determinant in both bases. So under 100 eV it isn't given where a jump in the difference between their MP2 correlation energies suggests otherwise, as at about 0.2% of points. MP2 and CCSD(T) correlate the outer 36 of the 110 electrons, and are given only at distances where a gap still lies between those and the rest. In MP2 tests of four heavy pairs that freeze shallow shells, that raised the repulsion by up to 4% at 20 to 110 eV, and by up to 16% at a few eV.", "formulas": "ZBL, Kr–C and Molière aren't calculations of this pair. They're the general screened Coulomb formulas that simulators of sputtering and implantation use, with the last two on Firsov's screening length, as in SDTrimSP's manual (Mutzke et al., report IPP 2019-02).", "numerical_checks": "A sample of 89 pairs was searched again, about twice as widely. Atoms with open d shells are the hardest to search, and there is one such atom in 39 of those pairs, and two in 14. Of the sample's 1845 distances, the second search was over 0.05 eV lower at 5 (at worst by 0.08 eV, for Mg–La at 2.2 Å, or 4% of its energy of 2.11 eV), and the first at 4 (at worst by 0.12 eV, for Br–Zr at 2 Å, or 7.1% of its energy of -1.67 eV). At 24 test geometries of 12 pairs, a much finer grid, exact integrals on the same density, and dropping fewer nearly dependent functions each moved r²SCAN's repulsion by at most 0.004 eV, and at most 0.7%.", "lab_check": "This sort of pair hasn't been checked against measurements, which we have only for pairs of noble gases. Pairs of noble gases missed our check against 26 curves of 14 pairs, which were fitted to the scattering of fast beams between 1954 and 1974, and mostly come from one review (Leonas, Sov. Phys. Usp. 15, 266 (1973)). At the middles of those curves, from 0.4 to 78 eV, r²SCAN's closest approach is off by a mean 5.4% (the mark was 5%, the signed mean is +3.7% and the worst 13%), CCSD(T)'s by 5.4% and the ZBL formula's by 9.7%. In its changes between pairs, of a mean 0.61 Å, r²SCAN is off by 21% (the mark was a third), with the right sign in 219 of the 222 over 0.1 Å.", "doubts": ["All the methods lack spin–orbit coupling, which is strong in Hf. In rough tests of six pairs with W, Pt, Pb or Bi (smeared r²SCAN without spin, in the double-zeta basis), it raised the repulsion by 8 to 48% at 2 to 5 eV, and moved it by up to 5% near 35 eV, and by at most 0.6% over 200 eV. So the last few eV are probably too low, and the free atom's spin needn't be the real one's."], "free_atoms_in_r²SCAN": {"Sr": {"spin": 0, "highest_filled_level_eV": -3.58}, "Hf": {"spin": 2, "highest_filled_level_eV": -3.78}}, "energies_eV": [{"distance_Å": 0.35, "r²SCAN": 9277.3, "LDA": 9258.7, "PBE0": 9272.1, "ωB97M-V": 9277.7, "Hartree–Fock": 9278.1, "ZBL": 10256.9, "Kr–C": 9296.4, "Molière": 10586.1}, {"distance_Å": 0.4, "r²SCAN": 6349.1, "LDA": 6333.8, "PBE0": 6345.9, "ωB97M-V": 6350.9, "Hartree–Fock": 6353.5, "ZBL": 7060.4, "Kr–C": 6343.3, "Molière": 7555.8}, {"distance_Å": 0.45, "r²SCAN": 4478.1, "LDA": 4465.3, "PBE0": 4476.0, "ωB97M-V": 4480.2, "Hartree–Fock": 4483.9, "MP2": 4483.3, "CCSD(T)": 4484.5, "ZBL": 4997.8, "Kr–C": 4445.5, "Molière": 5507.0}, {"distance_Å": 0.5, "r²SCAN": 3200.7, "LDA": 3189.9, "PBE0": 3199.2, "ωB97M-V": 3202.7, "Hartree–Fock": 3206.3, "MP2": 3205.2, "CCSD(T)": 3206.4, "ZBL": 3618.7, "Kr–C": 3185.1, "Molière": 4076.0}, {"distance_Å": 0.6, "r²SCAN": 1671.7, "LDA": 1664.6, "PBE0": 1671.1, "ωB97M-V": 1673.4, "Hartree–Fock": 1674.6, "MP2": 1671.3, "CCSD(T)": 1673.2, "ZBL": 1999.6, "Kr–C": 1723.5, "Molière": 2307.1}, {"distance_Å": 0.7, "r²SCAN": 942.6, "LDA": 937.2, "PBE0": 942.6, "ωB97M-V": 944.5, "Hartree–Fock": 946.4, "MP2": 941.5, "CCSD(T)": 943.9, "ZBL": 1164.7, "Kr–C": 983.5, "Molière": 1346.4}, {"distance_Å": 0.8, "r²SCAN": 566.0, "LDA": 561.3, "PBE0": 566.2, "ωB97M-V": 567.9, "Hartree–Fock": 571.2, "MP2": 565.1, "CCSD(T)": 567.7, "ZBL": 705.6, "Kr–C": 583.1, "Molière": 802.6}, {"distance_Å": 0.9, "r²SCAN": 351.3, "LDA": 347.3, "PBE0": 351.8, "ωB97M-V": 353.4, "Hartree–Fock": 357.8, "MP2": 350.5, "CCSD(T)": 353.3, "ZBL": 441.0, "Kr–C": 355.4, "Molière": 486.2}, {"distance_Å": 1.0, "r²SCAN": 223.0, "LDA": 219.3, "PBE0": 223.7, "ωB97M-V": 225.3, "Hartree–Fock": 230.6, "MP2": 221.6, "CCSD(T)": 225.1, "ZBL": 283.0, "Kr–C": 221.0, "Molière": 298.2}, {"distance_Å": 1.1, "r²SCAN": 143.7, "LDA": 140.6, "PBE0": 144.5, "ωB97M-V": 145.9, "Hartree–Fock": 151.8, "MP2": 142.5, "CCSD(T)": 145.7, "ZBL": 185.7, "Kr–C": 139.6, "Molière": 184.8}, {"distance_Å": 1.2, "r²SCAN": 94.78, "LDA": 92.25, "PBE0": 95.66, "ωB97M-V": 96.86, "Hartree–Fock": 101.5, "MP2": 93.96, "CCSD(T)": 96.81, "ZBL": 124.4, "Kr–C": 89.17, "Molière": 115.4}, {"distance_Å": 1.3, "r²SCAN": 62.89, "LDA": 60.83, "PBE0": 63.55, "ωB97M-V": 64.72, "Hartree–Fock": 68.94, "MP2": 62.64, "CCSD(T)": 65.02, "ZBL": 84.94, "Kr–C": 57.49, "Molière": 72.63}, {"distance_Å": 1.4, "r²SCAN": 42.04, "LDA": 40.25, "PBE0": 42.65, "ωB97M-V": 43.79, "Hartree–Fock": 47.64, "MP2": 41.97, "CCSD(T)": 44.11, "ZBL": 58.96, "Kr–C": 37.33, "Molière": 45.96}, {"distance_Å": 1.5, "r²SCAN": 28.25, "LDA": 26.67, "PBE0": 28.81, "ωB97M-V": 29.9, "Hartree–Fock": 33.36, "MP2": 28.32, "CCSD(T)": 30.2, "ZBL": 41.57, "Kr–C": 24.39, "Molière": 29.24}, {"distance_Å": 1.6, "r²SCAN": 19.01, "LDA": 17.64, "PBE0": 19.53, "ωB97M-V": 20.58, "Hartree–Fock": 23.63, "MP2": 19.25, "CCSD(T)": 20.82, "ZBL": 29.71, "Kr–C": 16.01, "Molière": 18.68}, {"distance_Å": 1.8, "r²SCAN": 8.689, "LDA": 7.664, "PBE0": 9.159, "ωB97M-V": 10.08, "Hartree–Fock": 12.08, "MP2": 9.174, "CCSD(T)": 10.23, "ZBL": 15.73, "Kr–C": 6.987, "Molière": 7.714}, {"distance_Å": 2.0, "r²SCAN": 3.829, "LDA": 2.926, "PBE0": 4.312, "ωB97M-V": 4.909, "Hartree–Fock": 6.518, "MP2": 4.604, "CCSD(T)": 5.115, "ZBL": 8.662, "Kr–C": 3.089, "Molière": 3.225}, {"distance_Å": 2.2, "r²SCAN": 1.567, "LDA": 0.948, "PBE0": 2.055, "ωB97M-V": 2.665, "Hartree–Fock": 3.749, "MP2": 2.861, "CCSD(T)": 2.798, "ZBL": 4.913, "Kr–C": 1.38, "Molière": 1.362}, {"distance_Å": 2.4, "r²SCAN": 0.508, "LDA": 0.131, "PBE0": 0.989, "ωB97M-V": 1.669, "Hartree–Fock": 2.139, "MP2": 1.417, "CCSD(T)": 1.604, "ZBL": 2.849, "Kr–C": 0.621, "Molière": 0.58}, {"distance_Å": 2.6, "r²SCAN": -0.067, "LDA": -0.421, "PBE0": 0.273, "ωB97M-V": 0.842, "Hartree–Fock": 1.115, "MP2": 0.702, "CCSD(T)": 0.718, "ZBL": 1.68, "Kr–C": 0.282, "Molière": 0.249}, {"distance_Å": 2.8, "r²SCAN": -0.412, "LDA": -0.767, "PBE0": -0.135, "ωB97M-V": 0.431, "Hartree–Fock": 0.49, "MP2": 0.479, "CCSD(T)": 0.269, "ZBL": 1.003, "Kr–C": 0.129, "Molière": 0.107}], "closest_approach": {"about": "The turning point of a head-on collision with that energy in the centre-of-mass frame, by interpolating each method's energies.", "values": [{"energy_eV": 1, "distance_Å": {"r²SCAN": 2.29, "LDA": 2.191, "PBE0": 2.398, "ωB97M-V": 2.551, "Hartree–Fock": 2.63, "MP2": 2.492, "CCSD(T)": 2.523, "ZBL": 2.801, "Kr–C": 2.28, "Molière": 2.272}, "formulas'_errors_in_%_of_r²SCAN's_distance": {"ZBL": 22.3, "Kr–C": -0.4, "Molière": -0.8}, "of_the_methods_but_Hartree–Fock": {"spread_in_%_of_r²SCAN's_distance": 15.7, "against_ZBL": "all stop the atoms closer together"}}, {"energy_eV": 3, "distance_Å": {"r²SCAN": 2.057, "LDA": 1.995, "PBE0": 2.097, "ωB97M-V": 2.157, "Hartree–Fock": 2.281, "MP2": 2.182, "CCSD(T)": 2.176, "ZBL": 2.381, "Kr–C": 2.007, "Molière": 2.017}, "formulas'_errors_in_%_of_r²SCAN's_distance": {"ZBL": 15.7, "Kr–C": -2.4, "Molière": -2.0}, "of_the_methods_but_Hartree–Fock": {"spread_in_%_of_r²SCAN's_distance": 9.1, "against_ZBL": "all stop the atoms closer together"}}, {"energy_eV": 10, "distance_Å": {"r²SCAN": 1.764, "LDA": 1.738, "PBE0": 1.777, "ωB97M-V": 1.802, "Hartree–Fock": 1.859, "MP2": 1.776, "CCSD(T)": 1.806, "ZBL": 1.951, "Kr–C": 1.713, "Molière": 1.741}, "formulas'_errors_in_%_of_r²SCAN's_distance": {"ZBL": 10.6, "Kr–C": -2.9, "Molière": -1.3}, "of_the_methods_but_Hartree–Fock": {"spread_in_%_of_r²SCAN's_distance": 3.9, "against_ZBL": "all stop the atoms closer together"}}, {"energy_eV": 30, "distance_Å": {"r²SCAN": 1.485, "LDA": 1.471, "PBE0": 1.49, "ωB97M-V": 1.499, "Hartree–Fock": 1.531, "MP2": 1.485, "CCSD(T)": 1.502, "ZBL": 1.597, "Kr–C": 1.451, "Molière": 1.494}, "formulas'_errors_in_%_of_r²SCAN's_distance": {"ZBL": 7.6, "Kr–C": -2.3, "Molière": 0.6}, "of_the_methods_but_Hartree–Fock": {"spread_in_%_of_r²SCAN's_distance": 2.0, "against_ZBL": "all stop the atoms closer together"}}, {"energy_eV": 100, "distance_Å": {"r²SCAN": 1.187, "LDA": 1.181, "PBE0": 1.189, "ωB97M-V": 1.192, "Hartree–Fock": 1.204, "MP2": 1.185, "CCSD(T)": 1.192, "ZBL": 1.257, "Kr–C": 1.174, "Molière": 1.231}, "formulas'_errors_in_%_of_r²SCAN's_distance": {"ZBL": 5.9, "Kr–C": -1.1, "Molière": 3.7}, "of_the_methods_but_Hartree–Fock": {"spread_in_%_of_r²SCAN's_distance": 1.0, "against_ZBL": "all stop the atoms closer together"}}, {"energy_eV": 300, "distance_Å": {"r²SCAN": 0.934, "LDA": 0.931, "PBE0": 0.935, "ωB97M-V": 0.936, "Hartree–Fock": 0.939, "MP2": 0.933, "CCSD(T)": 0.936, "ZBL": 0.987, "Kr–C": 0.935, "Molière": 0.999}, "formulas'_errors_in_%_of_r²SCAN's_distance": {"ZBL": 5.6, "Kr–C": 0.1, "Molière": 6.9}, "of_the_methods_but_Hartree–Fock": {"spread_in_%_of_r²SCAN's_distance": 0.5, "against_ZBL": "all stop the atoms closer together"}}, {"energy_eV": 1000, "distance_Å": {"r²SCAN": 0.689, "LDA": 0.688, "PBE0": 0.689, "ωB97M-V": 0.689, "Hartree–Fock": 0.69, "MP2": 0.689, "CCSD(T)": 0.689, "ZBL": 0.73, "Kr–C": 0.697, "Molière": 0.757}, "formulas'_errors_in_%_of_r²SCAN's_distance": {"ZBL": 5.9, "Kr–C": 1.1, "Molière": 9.9}, "of_the_methods_but_Hartree–Fock": {"spread_in_%_of_r²SCAN's_distance": 0.2, "against_ZBL": "all stop the atoms closer together"}}, {"energy_eV": 3000, "distance_Å": {"r²SCAN": 0.51, "LDA": 0.509, "PBE0": 0.51, "ωB97M-V": 0.51, "Hartree–Fock": 0.51, "MP2": 0.51, "CCSD(T)": 0.51, "ZBL": 0.53, "Kr–C": 0.509, "Molière": 0.553}, "formulas'_errors_in_%_of_r²SCAN's_distance": {"ZBL": 4.1, "Kr–C": -0.1, "Molière": 8.5}, "of_the_methods_but_Hartree–Fock": {"spread_in_%_of_r²SCAN's_distance": 0.2, "against_ZBL": "all stop the atoms closer together"}}]}, "momentum_transfer_cross_section": {"about": "The classical scattering integral of 1 − cos θ over the impact area, at that energy in the centre-of-mass frame, by our own quadrature. A calculated curve counts only where it's positive, so the pair's attraction is left out. The nuclear stopping is the energy that the moving atom loses to one at rest, integrated over the impact area, and so is that area times half its loss in a head-on collision. It's for the elements' mean masses, and leaves out electronic stopping.", "values": [{"energy_eV": 100, "area_Å²": {"r²SCAN": 5.09, "LDA": 5.03, "PBE0": 5.1, "ωB97M-V": 5.13, "Hartree–Fock": 5.26, "MP2": 5.06, "CCSD(T)": 5.13, "ZBL": 5.72, "Kr–C": 4.92, "Molière": 5.34}, "formulas'_errors_in_%_of_r²SCAN's_area": {"ZBL": 12.4, "Kr–C": -3.3, "Molière": 4.9}, "nuclear_stopping": {"Sr on Hf": {"energy_in_the_laboratory_eV": 149, "eV_Å²": {"r²SCAN": 335.0, "ZBL": 376.0}}, "Hf on Sr": {"energy_in_the_laboratory_eV": 304, "eV_Å²": {"r²SCAN": 682.0, "ZBL": 767.0}}}}, {"energy_eV": 300, "area_Å²": {"r²SCAN": 3.23, "LDA": 3.21, "PBE0": 3.23, "ωB97M-V": 3.24, "Hartree–Fock": 3.28, "MP2": 3.21, "CCSD(T)": 3.24, "ZBL": 3.59, "Kr–C": 3.21, "Molière": 3.6}, "formulas'_errors_in_%_of_r²SCAN's_area": {"ZBL": 11.2, "Kr–C": -0.7, "Molière": 11.6}, "nuclear_stopping": {"Sr on Hf": {"energy_in_the_laboratory_eV": 447, "eV_Å²": {"r²SCAN": 638.0, "ZBL": 709.0}}, "Hf on Sr": {"energy_in_the_laboratory_eV": 911, "eV_Å²": {"r²SCAN": 1300.0, "ZBL": 1440.0}}}}, {"energy_eV": 1000, "area_Å²": {"r²SCAN": 1.81, "LDA": 1.81, "PBE0": 1.81, "ωB97M-V": 1.81, "Hartree–Fock": 1.82, "MP2": 1.81, "CCSD(T)": 1.81, "ZBL": 2.03, "Kr–C": 1.84, "Molière": 2.15}, "formulas'_errors_in_%_of_r²SCAN's_area": {"ZBL": 11.7, "Kr–C": 1.7, "Molière": 18.8}, "nuclear_stopping": {"Sr on Hf": {"energy_in_the_laboratory_eV": 1491, "eV_Å²": {"r²SCAN": 1190.0, "ZBL": 1330.0}}, "Hf on Sr": {"energy_in_the_laboratory_eV": 3037, "eV_Å²": {"r²SCAN": 2430.0, "ZBL": 2720.0}}}}, {"energy_eV": 3000, "area_Å²": {"r²SCAN": 1.01, "LDA": 1.0, "PBE0": 1.01, "ωB97M-V": 1.01, "Hartree–Fock": 1.01, "MP2": 1.01, "CCSD(T)": 1.01, "ZBL": 1.11, "Kr–C": 1.02, "Molière": 1.21}, "formulas'_errors_in_%_of_r²SCAN's_area": {"ZBL": 10.4, "Kr–C": 1.5, "Molière": 20.4}, "nuclear_stopping": {"Sr on Hf": {"energy_in_the_laboratory_eV": 4473, "eV_Å²": {"r²SCAN": 1990.0, "ZBL": 2200.0}}, "Hf on Sr": {"energy_in_the_laboratory_eV": 9111, "eV_Å²": {"r²SCAN": 4050.0, "ZBL": 4470.0}}}}]}, "electronic_states": {"about": "In r²SCAN. The screening is the energy as a share of the bare nuclei's repulsion. The spin is the excess of electrons with one spin over those with the other, or 2S. Where S² is well over S(S + 1), the determinant mixes several spin states, and its spin needn't be the true ground state's. Other methods' spins are given where their lowest configuration's differs. A dipole is positive if the second atom's end is. The next configuration's energy is over the lowest's, and is given only where one that was run lies within 1 eV. It has to differ in its numbers of σ, π, δ or φ electrons, or of doubly filled orbitals.", "values": [{"distance_Å": 0.35, "screening": 0.0824, "electrons": "40 σ, 46 π, 20 δ, 4 φ", "spin": 2, "S²": 2.01, "highest_filled_level_eV": -3.6, "dipole_D": -1.88, "starts_tried": 16}, {"distance_Å": 0.4, "screening": 0.0645, "electrons": "40 σ, 46 π, 20 δ, 4 φ", "spin": 2, "S²": 2.01, "highest_filled_level_eV": -4.16, "dipole_D": -0.08, "starts_tried": 14}, {"distance_Å": 0.45, "screening": 0.0511, "electrons": "40 σ, 46 π, 20 δ, 4 φ", "spin": 2, "S²": 2.01, "highest_filled_level_eV": -4.28, "dipole_D": 2.97, "next_configuration_eV": 0.69, "starts_tried": 15}, {"distance_Å": 0.5, "screening": 0.0406, "electrons": "40 σ, 46 π, 20 δ, 4 φ", "spin": 2, "S²": 2.13, "highest_filled_level_eV": -4.88, "dipole_D": -1.51, "next_configuration_eV": 0.9, "starts_tried": 15}, {"distance_Å": 0.6, "screening": 0.0255, "electrons": "40 σ, 46 π, 20 δ, 4 φ", "spin": 2, "S²": 2.05, "highest_filled_level_eV": -4.85, "dipole_D": -2.7, "next_configuration_eV": 0.91, "starts_tried": 14}, {"distance_Å": 0.7, "screening": 0.0167, "electrons": "40 σ, 46 π, 20 δ, 4 φ", "spin": 2, "S²": 2.02, "highest_filled_level_eV": -4.85, "dipole_D": -2.51, "next_configuration_eV": 0.86, "starts_tried": 14}, {"distance_Å": 0.8, "screening": 0.0115, "electrons": "40 σ, 46 π, 20 δ, 4 φ", "spin": 2, "S²": 2.01, "highest_filled_level_eV": -4.54, "dipole_D": -1.91, "next_configuration_eV": 0.81, "starts_tried": 15}, {"distance_Å": 0.9, "screening": 0.00803, "electrons": "40 σ, 46 π, 20 δ, 4 φ", "spin": 2, "S²": 2.01, "highest_filled_level_eV": -4.35, "dipole_D": -1.35, "next_configuration_eV": 0.72, "starts_tried": 17}, {"distance_Å": 1.0, "screening": 0.00566, "electrons": "42 σ, 44 π, 20 δ, 4 φ", "spin": 0, "S²": 0.0, "highest_filled_level_eV": -3.9, "dipole_D": -0.33, "spin_in_other_methods": {"PBE0": 2, "ωB97M-V": 2, "Hartree–Fock": 2}, "next_configuration_eV": 0.0, "starts_tried": 20}, {"distance_Å": 1.1, "screening": 0.00401, "electrons": "42 σ, 44 π, 20 δ, 4 φ", "spin": 0, "S²": 0.0, "highest_filled_level_eV": -4.24, "dipole_D": -0.48, "next_configuration_eV": 0.84, "starts_tried": 17}, {"distance_Å": 1.2, "screening": 0.00289, "electrons": "42 σ, 45 π, 19 δ, 4 φ", "spin": 2, "S²": 2.01, "highest_filled_level_eV": -3.64, "dipole_D": -0.5, "spin_in_other_methods": {"LDA": 0, "ωB97M-V": 0, "Hartree–Fock": 4, "MP2": 0, "CCSD(T)": 0}, "next_configuration_eV": 0.09, "starts_tried": 18}, {"distance_Å": 1.3, "screening": 0.00208, "electrons": "42 σ, 46 π, 18 δ, 4 φ", "spin": 4, "S²": 6.01, "highest_filled_level_eV": -3.78, "dipole_D": -0.57, "next_configuration_eV": 0.48, "starts_tried": 24}, {"distance_Å": 1.4, "screening": 0.00149, "electrons": "42 σ, 46 π, 18 δ, 4 φ", "spin": 4, "S²": 6.01, "highest_filled_level_eV": -3.66, "dipole_D": -0.73, "next_configuration_eV": 0.78, "starts_tried": 23}, {"distance_Å": 1.5, "screening": 0.00108, "electrons": "42 σ, 46 π, 18 δ, 4 φ", "spin": 4, "S²": 6.02, "highest_filled_level_eV": -3.16, "dipole_D": -0.98, "next_configuration_eV": 0.76, "starts_tried": 23}, {"distance_Å": 1.6, "screening": 0.000772, "electrons": "42 σ, 46 π, 18 δ, 4 φ", "spin": 4, "S²": 6.02, "highest_filled_level_eV": -2.81, "dipole_D": -1.32, "next_configuration_eV": 0.66, "starts_tried": 22}, {"distance_Å": 1.8, "screening": 0.000397, "electrons": "42 σ, 46 π, 18 δ, 4 φ", "spin": 4, "S²": 6.03, "highest_filled_level_eV": -2.45, "dipole_D": -2.31, "spin_in_other_methods": {"MP2": 0}, "next_configuration_eV": 0.15, "starts_tried": 21}, {"distance_Å": 2.0, "screening": 0.000194, "electrons": "43 σ, 46 π, 17 δ, 4 φ", "spin": 4, "S²": 6.02, "highest_filled_level_eV": -2.85, "dipole_D": -5.1, "spin_in_other_methods": {"LDA": 0, "ωB97M-V": 0, "MP2": 2, "CCSD(T)": 0}, "next_configuration_eV": 0.31, "starts_tried": 23}, {"distance_Å": 2.2, "screening": 8.75e-05, "electrons": "43 σ, 46 π, 17 δ, 4 φ", "spin": 4, "S²": 6.03, "highest_filled_level_eV": -2.85, "dipole_D": -4.8, "spin_in_other_methods": {"LDA": 0, "ωB97M-V": 0, "CCSD(T)": 0}, "next_configuration_eV": 0.26, "starts_tried": 21}, {"distance_Å": 2.4, "screening": 3.1e-05, "electrons": "43 σ, 46 π, 17 δ, 4 φ", "spin": 4, "S²": 6.06, "highest_filled_level_eV": -2.65, "dipole_D": -4.3, "spin_in_other_methods": {"Hartree–Fock": 2}, "next_configuration_eV": 0.29, "starts_tried": 21}, {"distance_Å": 2.6, "screening": -4.45e-06, "electrons": "43 σ, 46 π, 17 δ, 4 φ", "spin": 4, "S²": 6.12, "highest_filled_level_eV": -2.93, "dipole_D": -2.6, "spin_in_other_methods": {"Hartree–Fock": 2}, "next_configuration_eV": 0.13, "starts_tried": 20}, {"distance_Å": 2.8, "screening": -2.93e-05, "electrons": "43 σ, 46 π, 17 δ, 4 φ", "spin": 4, "S²": 6.1, "highest_filled_level_eV": -3.1, "dipole_D": -1.92, "spin_in_other_methods": {"Hartree–Fock": 2}, "next_configuration_eV": 0.11, "starts_tried": 20}]}, "convergence_with_the_basis": [{"distance_Å": 0.5, "r²SCAN_eV": {"double_zeta": 3227.0, "triple_zeta": 3200.7, "quadruple_zeta": 3196.9}, "triple_over_quadruple_in_%": 0.1}, {"distance_Å": 0.9, "r²SCAN_eV": {"double_zeta": 355.1, "triple_zeta": 351.3, "quadruple_zeta": 349.2}, "triple_over_quadruple_in_%": 0.6}, {"distance_Å": 1.5, "r²SCAN_eV": {"double_zeta": 28.57, "triple_zeta": 28.25, "quadruple_zeta": 27.89}, "triple_over_quadruple_in_%": 1.3}, {"distance_Å": 2.0, "r²SCAN_eV": {"double_zeta": 3.903, "triple_zeta": 3.829, "quadruple_zeta": 3.779}, "triple_over_quadruple_in_%": 1.3}], "against_VASP": {"about": "How close VASP's PAW files can come. These are other runs than those above: r²SCAN without spin and with Fermi smearing of 0.3 eV, for the pair and its atoms, so that both codes treat spin and occupations alike. The values are free energies. VASP had its PBE-made files, a cubic box of 11 Å and the stated cutoff. Its error is against PySCF with all electrons, and includes those of its frozen cores, its overlapping spheres, its cutoff and its box, and that of PySCF's basis. The box's reached 3.5% in tests with Cs, at 3 eV. VASP's error is given as a percentage only where the all-electron repulsion is over 3 eV. A null is a run that didn't converge or finish, as VASP's may not where its spheres overlap far.", "values": [{"distance_Å": 1.1, "all_electrons_eV": 143.3, "VASP_eV": {"Sr_sv and Hf at 400 eV": 65.82, "Sr_sv and Hf_pv at 400 eV": 120.5, "Sr_sv_GW and Hf_sv_GW at 900 eV": 146.6}, "error_in_%": {"Sr_sv and Hf at 400 eV": -54.1, "Sr_sv and Hf_pv at 400 eV": -15.9, "Sr_sv_GW and Hf_sv_GW at 900 eV": 2.2}}, {"distance_Å": 1.2, "all_electrons_eV": 94.15, "VASP_eV": {"Sr_sv and Hf at 400 eV": 49.73, "Sr_sv and Hf_pv at 400 eV": 91.65, "Sr_sv_GW and Hf_sv_GW at 900 eV": 101.1}, "error_in_%": {"Sr_sv and Hf at 400 eV": -47.2, "Sr_sv and Hf_pv at 400 eV": -2.7, "Sr_sv_GW and Hf_sv_GW at 900 eV": 7.3}}, {"distance_Å": 1.3, "all_electrons_eV": 62.78, "VASP_eV": {"Sr_sv and Hf at 400 eV": 39.1, "Sr_sv and Hf_pv at 400 eV": 68.79, "Sr_sv_GW and Hf_sv_GW at 900 eV": 69.0}, "error_in_%": {"Sr_sv and Hf at 400 eV": -37.7, "Sr_sv and Hf_pv at 400 eV": 9.6, "Sr_sv_GW and Hf_sv_GW at 900 eV": 9.9}}, {"distance_Å": 1.4, "all_electrons_eV": 42.22, "VASP_eV": {"Sr_sv and Hf at 400 eV": 30.27, "Sr_sv and Hf_pv at 400 eV": 48.18, "Sr_sv_GW and Hf_sv_GW at 900 eV": 46.5}, "error_in_%": {"Sr_sv and Hf at 400 eV": -28.3, "Sr_sv and Hf_pv at 400 eV": 14.1, "Sr_sv_GW and Hf_sv_GW at 900 eV": 10.1}}, {"distance_Å": 1.5, "all_electrons_eV": 28.45, "VASP_eV": {"Sr_sv and Hf at 400 eV": 22.62, "Sr_sv and Hf_pv at 400 eV": 32.39, "Sr_sv_GW and Hf_sv_GW at 900 eV": 30.96}, "error_in_%": {"Sr_sv and Hf at 400 eV": -20.5, "Sr_sv and Hf_pv at 400 eV": 13.9, "Sr_sv_GW and Hf_sv_GW at 900 eV": 8.8}}, {"distance_Å": 1.6, "all_electrons_eV": 19.11, "VASP_eV": {"Sr_sv and Hf at 400 eV": 16.42, "Sr_sv and Hf_pv at 400 eV": 21.29, "Sr_sv_GW and Hf_sv_GW at 900 eV": 20.45}, "error_in_%": {"Sr_sv and Hf at 400 eV": -14.1, "Sr_sv and Hf_pv at 400 eV": 11.4, "Sr_sv_GW and Hf_sv_GW at 900 eV": 7.0}}, {"distance_Å": 1.8, "all_electrons_eV": 8.39, "VASP_eV": {"Sr_sv and Hf at 400 eV": 8.002, "Sr_sv and Hf_pv at 400 eV": 8.877, "Sr_sv_GW and Hf_sv_GW at 900 eV": 8.742}, "error_in_%": {"Sr_sv and Hf at 400 eV": -4.6, "Sr_sv and Hf_pv at 400 eV": 5.8, "Sr_sv_GW and Hf_sv_GW at 900 eV": 4.2}}, {"distance_Å": 2.0, "all_electrons_eV": 3.428, "VASP_eV": {"Sr_sv and Hf at 400 eV": 3.466, "Sr_sv and Hf_pv at 400 eV": 3.55, "Sr_sv_GW and Hf_sv_GW at 900 eV": 3.501}, "error_in_%": {"Sr_sv and Hf at 400 eV": 1.1, "Sr_sv and Hf_pv at 400 eV": 3.6, "Sr_sv_GW and Hf_sv_GW at 900 eV": 2.1}}, {"distance_Å": 2.2, "all_electrons_eV": 1.185, "VASP_eV": {"Sr_sv and Hf at 400 eV": 1.207, "Sr_sv and Hf_pv at 400 eV": 1.224, "Sr_sv_GW and Hf_sv_GW at 900 eV": 1.173}}, {"distance_Å": 2.4, "all_electrons_eV": 0.137, "VASP_eV": {"Sr_sv and Hf at 400 eV": 0.117, "Sr_sv and Hf_pv at 400 eV": 0.157, "Sr_sv_GW and Hf_sv_GW at 900 eV": 0.119}}]}, "run_times": ["a free atom's levels in PySCF, in r²SCAN and then Hartree–Fock, to choose its frozen core, 2 runs (1 atoms): 3 to 20 s each on 16 vCPUs (AMD EPYC).", "all-electron runs of a free atom in PySCF: a search of its configurations in r²SCAN, and then LDA, PBE0, ωB97M-V, Hartree–Fock, MP2 and CCSD(T), 2 runs (1 atoms): 34 to 361 s each on 16 vCPUs (AMD EPYC).", "all-electron runs of the pair at each distance in PySCF: a search of its configurations in r²SCAN, and then LDA, PBE0, ωB97M-V, Hartree–Fock, MP2 and CCSD(T) (2 atoms): 20,584 s on 32 vCPUs (Intel Xeon).", "a search of the pair's configurations, in all-electron Hartree–Fock in PySCF (2 atoms): 9,671 s on 32 vCPUs (AMD EPYC).", "all-electron runs of a free atom in PySCF, from each high-spin filling of its s and d orbitals: r²SCAN, LDA, PBE0, ωB97M-V, Hartree–Fock, MP2 and CCSD(T) (1 atoms): 365 s on 16 vCPUs (Intel Xeon).", "all-electron r²SCAN single points without spin in PySCF, of the pair and its atoms (2 atoms): 410 s on 16 vCPUs (AMD EPYC)."]}